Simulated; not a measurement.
{"formula": "Ba4B2ON4", "space_group": "Cmce", "property": "point defect", "of": {"defect": "Co on Ba's site", "site": ["Ba", "8f", 0, 0.1936, 0.3065]}, "method": {"name": "r²SCAN supercell at one k-point, searched from several starting structures in PBEsol, relaxed in VASP, given its energies by single points in our DFT code, corrected for its size, and set against HSE06's band edges", "program": "VASP 6.6.1 for the supercells' structures, with our DFT code for their energies, our DFT code for the band edges and the permittivity, and pydefect 0.10.1 for the correction", "known_error": "Twenty-nine levels of Ti to Cu, nearly all in tetrahedral semiconductors, were 0.2 eV from measured ones on average, but both in gaps of over 3.5 eV were 0.8 too high; formation energies were 0.5 eV off for Schottky and Frenkel pairs, nearly all in halides, and a like calculation of neutral oxygen vacancies was 0.8 eV off. All those tests but the oxygen vacancies' had VASP's energies for the supercells, and not our DFT code's. The cells weren't relaxed again in our DFT code, which would usually change the energies only slightly. A capture's relaxation and emission peak are more sensitive to that."}, "notes": ["N₂ and O₂ are taken as no richer than at 1000 K and 1 bar, and all else is at 0 K.", "The remaining notes are on the crystal's structure and ground state.", "The gap in r²SCAN is typically 20 to 30% too narrow, by our tests."], "caution": "Some of these results are doubtful; see the notes after them.", "values": {"host_band_gap_eV": 4.0, "stable_charges": [2, 1, 0, -1, -2, -3], "transition_levels": [{"charges": "+2/+1", "above_valence_band_eV": 0.4, "below_conduction_band_eV": 3.6}, {"charges": "+1/0", "above_valence_band_eV": 1.36, "below_conduction_band_eV": 2.64}, {"charges": "0/-1", "above_valence_band_eV": 2.29, "below_conduction_band_eV": 1.71}, {"charges": "-1/-2", "above_valence_band_eV": 3.06, "below_conduction_band_eV": 0.95}, {"charges": "-2/-3", "above_valence_band_eV": 3.92, "below_conduction_band_eV": 0.09}], "formation_energy_with_fermi_level_at_valence_band_top_eV": {"+3": 1.82, "+2": 1.43, "+1": 1.83, "0": 3.19, "-1": 5.48, "-2": 8.54, "-3": 12.46}, "formation_energy_with_fermi_level_in_mid_gap_eV": 3.19, "growth_for_these_energies": {"favours_the_defect": "most", "chemical_potentials_from_elements_at_0_K_eV": {"Co": 0.0, "Ba": -1.02}, "in_equilibrium_with": ["elemental Co", "N₂ gas at 1000 K and 1 bar", "solid Ba₃B₂N₄ from the Materials Project", "solid BaBON (structure by analogy)"]}, "unpaired_electrons": {"+2": null, "+1": 4, "0": 3, "-1": 2, "-2": 1, "-3": 0}, "capture_of_a_carrier": {"charge_before": -1, "captures": "hole", "zero_phonon_line_eV": 2.29, "relaxation_energy_eV": 1.05, "mean_phonon_energy_meV": 52, "huang_rhys_factor": 20.3, "classical_barrier_to_nonradiative_capture_eV": 0.37, "emission_peak_if_radiative_eV": 1.24, "emission_width_at_300_K_eV": 0.63}}, "structure": {"cell": {"a": 15.813, "b": 7.295, "c": 7.323}, "sites": [["Ba", "8d", 0.1741, 0, 0], ["Ba", "8f", 0, 0.1936, 0.3065], ["B", "8d", 0.3623, 0, 0], ["O", "4a", 0, 0, 0], ["N", "16g", 0.1342, 0.13, 0.6289]], "relaxed_in": "r²SCAN", "starting_structure": "a measured one from the Crystallography Open Database"}, "ground_state": {"method": "r²SCAN", "program": "our DFT code", "energy_above_hull_meV_per_atom": 0, "magnetic_order": "none"}, "notes_on_the_results": {"notes": ["Charges from +3 to −3 were calculated, in a supercell of 66 atoms whose images lie 10.3 Å apart. There, at one mean-value k-point, away from Γ, VASP relaxed 41 defect structures with PBEsol, and then, with r²SCAN, the best at each charge that the defect held. A relaxation stops, often at its first step in the second functional, once it is predicted to gain under 4 meV more in the first or 8 meV in the second, and that gain is counted. One that runs out of steps may have up to 50 meV left. The size correction (after Kumagai and Oba) uses a static permittivity of 16.3 to 18.0 by axis. Of two sites it is on the one that is lowest at a charge of +1, by 0.81 eV in PBEsol. Its other charges were started only there, and on another site its levels may differ.", "Aligned by the mean electrostatic potential, HSE06's valence-band top lies 0.53 eV below r²SCAN's, and its conduction-band bottom 0.27 eV above r²SCAN's, whose gap is 3.20 eV with the supercell's settings. Unless it is said below, a deep level stays put while those edges move, so its depth changes by that edge's shift.", "The formation energies and levels are from single points in our DFT code with r²SCAN, at the same k-point, on the structures that VASP relaxed: the perfect cell's and the defect's at charges of +3, +2, +1, 0, −1, −2 and −3. The elements' energies are our DFT code's too, as the chemical potentials are. The structures, the spins, the orbitals that decide which states count and the relaxation that follows a capture are VASP's. So are r²SCAN's own gap and band edges above, and the energy by which the perfect crystal traps a carrier, which therefore compares only roughly with the energies here.", "At a charge of +1, with four unpaired electrons and 76% of the atoms' spin on one Co, it has 2 O at 1.84 Å and 2 N at 2.07 Å, where Ba had 2 O at 2.65 Å, 6 N at 2.80 to 3.21 Å and 2 B at 2.96 Å (of which 2 B are now 3.64 Å away and 4 N are now 3.95 Å away), and lies 0.8 Å off the site, and 2 O atoms have moved 0.8 Å towards the defect's site. At a charge of 0, with three unpaired electrons and 86% of the atoms' spin on one Co, it has 1 O at 1.87 Å, 2 N at 1.88 to 1.99 Å and 1 B at 2.52 Å, where Ba had 2 O at 2.65 Å, 6 N at 2.80 to 3.21 Å and 2 B at 2.96 Å (of which 1 B is now 4.13 Å away, 1 O is now 3.60 Å away and 4 N are now 3.57 to 4.68 Å away), and lies 1.4 Å off the site. At a charge of +2, with three unpaired electrons and 74% of the atoms' spin on one Co, it has 2 O at 1.76 Å and 2 N at 1.96 Å, where Ba had 2 O at 2.65 Å, 6 N at 2.80 to 3.21 Å and 2 B at 2.96 Å (of which 2 B are now 3.66 Å away and 4 N are now 3.97 Å away), and lies 0.9 Å off the site, and 2 O atoms have moved 0.8 to 0.9 Å towards the defect's site. At a charge of −1, with two unpaired electrons and 93% of the atoms' spin on one Co, it has 3 N at 1.89 to 3.28 Å, 1 B at 2.22 Å and 1 O at 2.22 Å, where Ba had 2 O at 2.65 Å, 6 N at 2.80 to 3.21 Å and 2 B at 2.96 Å (of which 1 B is now 4.28 Å away, 1 O is now 3.67 Å away and 3 N are now 4.33 to 4.76 Å away), and lies 1.6 Å off the site. At a charge of −2, with one unpaired electron and 88% of the atoms' spin on one Co, it has 3 N at 1.85 to 3.13 Å and 1 B at 1.99 Å, where Ba had 2 O at 2.65 Å, 6 N at 2.80 to 3.21 Å and 2 B at 2.96 Å (of which 1 B is now 4.83 Å away, 2 O are now 3.23 to 3.85 Å away and 3 N are now 4.90 to 5.24 Å away), and lies 2.2 Å off the site.", "At a charge of −1 the defect can capture a hole from the valence-band top, which frees 2.29 eV. The atoms then move, by 4.7 amu^½ Å in mass-weighted distance, and give 1.05 eV to phonons, so the emission peaks at 1.24 eV. Of that relaxation, 0.31 eV is the correction for the cell's size, mostly for the ions' polarisation beyond it. The motion and its forces are only those within the cell. By the forces that set off that motion, the phonons' mean energy is 52 meV, and so the Huang–Rhys factor is 20. That makes the band 0.55 eV wide at half its height in the cold, and 0.63 eV at 300 K. The two states' parabolas cross 0.37 eV up, which is the classical barrier to capture without light. Any error in HSE06's gap passes into these energies. Stiff modes rule the phonons' mean energy, so the Huang–Rhys factor is a lower bound. This isn't the light of a transition within Co's own d or f shells, which wasn't calculated. The hole is taken from its band's edge, though by this method it first traps itself in this crystal, by 0.25 eV, which would lower the zero-phonon line by as much. In our tests in GaN, this method's emission peaks were 0.15 to 0.9 eV too low.", "Where Co has a partly filled d or f shell, its levels are less sure, since r²SCAN misplaces such a shell. The spin isn't settled, since with five unpaired electrons the charge of +2 lies only about 0.03 eV higher than with three. That near the conduction-band bottom, and at so high a charge, (−2/−3) may not lie in the gap at all, given the error of the correction for the cell's size.", "At a charge of +3, where it isn't stable, the last carriers may be the band's own, which only so small a cell holds near the defect. The level (+2/+1) lies inside r²SCAN's own valence band, and would leave the gap if it moved with that edge to HSE06's. The level (−2/−3) lies inside r²SCAN's own conduction band, and would leave the gap if it moved with that edge to HSE06's. By this method, the last electron at a charge of −3 is bound hardly more deeply, if at all, than one that traps itself in the perfect crystal, which gains at least 0.18 eV with its self-interaction avoided. So it may belong or pass to the host, and that charge may not be stable. By this method, the last hole at a charge of +2 is bound hardly more deeply, if at all, than one that traps itself in the perfect crystal, which gains 0.25 eV with its self-interaction avoided. So it may belong or pass to the host, and that charge may not be stable. Its structure at a charge of −3 isn't described here, and may differ by bonds that are broken or made. At a charge of −2 it has moved so far that it is really an interstitial beside a vacancy. Only the nearest neighbours are listed, so longer bonds may be left out. HSE06 often makes so wide a gap too narrow, by a few tenths of an eV or, in the widest, by over 2 eV, so levels may lie further from one edge or both than is given, and one just inside the true gap may be missed. The edges' error also passes into the formation energies of charged states, and of those with a shallow or localised carrier."]}, "run_times": {"this_property": ["Our DFT code, r²SCAN single point (22 atoms, 36 k-points): 8 s on 4 vCPUs (AMD EPYC).", "Our DFT code, HSE06 single point with band energies, 2 runs (22 atoms, 3×3×3 k-mesh): 55 s (bands at 1 k-point) and 2.9 min (bands at 2 k-points) on 16 vCPUs.", "Our DFT code, r²SCAN single point with band energies (22 atoms, 48 k-points, bands at 4 k-points): 15 s on 4 vCPUs (AMD EPYC).", "Our DFT code, r²SCAN DFPT Γ-point phonons, permittivity and Born charges with their ground state (22 atoms, 36 k-points, further k-points of its own for the field's response): 55 s on 16 vCPUs (AMD EPYC).", "pydefect, finite-size charge corrections, 46 runs: 2 to 4 s each on 4 vCPUs, summing to 1.9 min.", "Our DFT code, r²SCAN single point, 8 runs (66 atoms, 1 k-point): from 45 s to 3.6 min (spin-polarised) on 4 vCPUs (Intel Xeon), summing to 16 min.", "Its runs, timed or not, include those on the perfect crystal, and any on an element, but not those behind its hull of competing phases."]}}